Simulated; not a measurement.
{"molecule": "PtCp2", "what": "The cross section and rate for the ionisation of bis(cyclopentadienyl)platinum by electrons, with its polarisability, in the gas", "formula": "C10H10Pt", "ligands": {"Cp": "cyclopentadienyl"}, "about": "Each species is calculated as one molecule in vacuum, in its lowest form found. Molecules are chosen to fill series, and some have never been made.", "series": ["The ions of MCp2, in the gas", "The ions of PtCpX, in the gas", "The ions of PtX2, in the gas", "The ions of PtCp₂₋ₙ(allyl)ₙ, in the gas", "The ions of PtCp₂₋ₙ(OH)ₙ, in the gas"], "method": {"structure": "The lowest form found of the neutral, a singlet, from starts that the learned potential OrbMol-v2 proposed. It was relaxed in ωB97X-D3(BJ), in PySCF.", "cross_section": "The binary-encounter-Bethe (BEB) model of Kim and Rudd (Phys. Rev. A 50, 3954), a formula with no fitted constant, on the binding and kinetic energies of Hartree–Fock orbitals from PySCF 2.15.1. Those are in def2-TZVP. The level with the largest share (95%) of the orbital that ωB97X-D3(BJ)'s ion lacks is moved to ωB97M-V's vertical ionisation energy, as is any that lies above that, and the others keep Hartree–Fock's energies, which are often too deep. The rates depend strongly on those levels, so they're rougher than the peak. It's the total over all the ions that a collision gives, but leaves out excitation followed by autoionisation. Orbitals of like energies are listed together. Atoms beyond Ne have that basis uncontracted, and SBKJC core potentials, after Huo and Kim (Chem. Phys. Lett. 319, 576). Ionisation from those cores is left out.", "on_G₀W₀'s_levels": "The same sum, on ωB97X-D3(BJ)'s orbitals in that basis, with their binding energies from PySCF's G₀W₀ (density-fitted, by analytic continuation), and with no level moved. Each estimates a band of the photoelectron spectrum, without spin–orbit coupling, though beyond about 20 eV a real band often breaks up into satellites. Levels that DFT puts deeper than 40 eV only keep DFT's energies, and are marked so. A level's make-up is Löwdin's, in the free atoms' orbitals.", "dipole_and_polarisability": "ωB97M-V without its VV10 term, in PySCF, with all electrons in x2c-TZVPPall and diffuse functions. The polarisability is the electronic part alone, from the dipole in small static fields."}, "checks_against_measurements": ["On 1 measured peak cross section of a transition metal's compound, BEB on Hartree–Fock's levels is off by 0.30 Å² (2.0%), but that is too few to judge. BEB on G₀W₀'s levels is off by 9.7%.", "The rates, and the cross sections away from the peak, aren't checked.", "On 23 measured first photoelectron bands of transition metals' compounds (mostly closed shells), G₀W₀ is off by a mean of 0.25 eV (2.6%) and at most 0.7 eV, which passes the limit of 5% that was set beforehand. Their deeper levels aren't checked.", "On 16 measured polarisabilities (of hydrides, halides, three metallocenes and OsO4), ωB97M-V is off by a mean of 0.31 Å³ (3.6%), which passes the limit of 6% that was set beforehand, as do its trends. It had no case like this one, so this counts as unchecked."], "vertical_ionisation_energy_eV": {"ωB97M-V": 6.83, "PBE0-D3(BJ)": 6.65, "r²SCAN-D4": 6.55, "B2GP-PLYP-D3(BJ)": 6.71}, "Hartree–Fock_orbitals_[binding_eV,kinetic_eV,electrons]": [[7.1, 41.5, 2, "moved to the ionisation energy"], [8.3, 28.1, 2], [8.8, 30.0, 2], [10.5, 56.9, 2], [10.9, 62.7, 2], [11.3, 41.2, 2], [11.5, 59.6, 2], [12.2, 52.4, 2], [13.6, 27.0, 2], [14.2, 36.1, 4], [14.5, 36.2, 6], [14.9, 29.7, 2], [14.9, 34.8, 2], [15.5, 33.7, 2], [16.4, 31.9, 2], [19.2, 26.5, 4], [20.1, 35.6, 6], [20.4, 35.8, 2], [25.7, 40.2, 4], [26.5, 42.2, 4], [31.8, 37.9, 4], [70.4, 63.8, 6], [120.5, 48.9, 2], [305.8, 435.9, 20]], "BEB_cross_section_Å²": {"8 eV": 0.322, "10 eV": 1.48, "12 eV": 3.03, "15 eV": 5.89, "20 eV": 11.6, "30 eV": 20.0, "50 eV": 27.0, "70 eV": 28.4, "100 eV": 27.5, "200 eV": 21.9, "500 eV": 12.9, "1000 eV": 7.82}, "its_peak": {"eV": 73, "Å²": 28.4}, "BEB_rate_coefficient_for_Maxwellian_electrons_m³_per_s": {"kT = 2 eV": {"value": 1.8e-15, "with_the_methods'_highest_and_lowest_ionisation_energies": [1.8e-15, 2e-15]}, "kT = 3 eV": {"value": 9.7e-15, "with_the_methods'_highest_and_lowest_ionisation_energies": [9.7e-15, 1e-14]}, "kT = 5 eV": {"value": 4.8e-14, "with_the_methods'_highest_and_lowest_ionisation_energies": [4.8e-14, 5e-14]}, "kT = 10 eV": {"value": 2.1e-13, "with_the_methods'_highest_and_lowest_ionisation_energies": [2.1e-13, 2.2e-13]}}, "on_G₀W₀'s_levels": {"G₀W₀_levels_[binding_eV,kinetic_eV,electrons,make-up]": [[6.7, 46.7, 2, "58% C 2p, 31% Pt 5d"], [8.3, 29.8, 2, "97% C 2p"], [8.6, 31.9, 2, "97% C 2p"], [8.7, 59.4, 4, "86% Pt 5d"], [9.2, 58.6, 2, "87% Pt 5d"], [10.5, 48.6, 2, "51% Pt 5d, 45% C 2p"], [10.8, 43.7, 2, "57% C 2p, 38% Pt 5d"], [12.5, 29.5, 2, "90% C 2p"], [12.9, 36.4, 6, "76% C 2p"], [13.2, 36.8, 4, "74% C 2p, 20% H 1s"], [13.5, 31.1, 2, "75% C 2p"], [13.5, 36.1, 2, "60% C 2p, 25% H 1s"], [14.0, 34.0, 2, "73% C 2p, 23% H 1s"], [14.7, 30.4, 2, "71% C 2p"], [17.3, 26.9, 4, "55% C 2p, 29% H 1s"], [17.8, 36.5, 8, "48% C 2p, 25% C 2s"], [22.0, 41.1, 4, "54% C 2s, 29% C 2p"], [22.6, 42.9, 4, "55% C 2s, 29% C 2p"], [26.7, 38.5, 4, "63% C 2s, 24% C 2p"], [62.8, 64.4, 6, "99% Pt 5p", "DFT's"], [108.7, 50.2, 2, "97% Pt 5s", "DFT's"], [279.9, 435.5, 20, "99% C 1s", "DFT's"]], "BEB_cross_section_Å²": {"8 eV": 0.336, "10 eV": 1.89, "12 eV": 4.09, "15 eV": 8.19, "20 eV": 15.2, "30 eV": 24.9, "50 eV": 32.2, "70 eV": 33.5, "100 eV": 32.2, "200 eV": 25.2, "500 eV": 14.7, "1000 eV": 8.9}, "its_peak": {"eV": 70, "Å²": 33.5}, "BEB_rate_coefficient_for_Maxwellian_electrons_m³_per_s": {"kT = 2 eV": 2.3e-15, "kT = 3 eV": 1.3e-14, "kT = 5 eV": 6.3e-14, "kT = 10 eV": 2.7e-13}, "agreement": "Its first level, at 6.72 eV, is 2% below ωB97M-V's vertical ionisation energy without its spin–orbit shift. Its peak is 18% above that on Hartree–Fock's levels, and its rate at kT = 3 eV is 31% above theirs."}, "in_ωB97M-V": {"dipole_moment_D": 0.0, "mean_polarisability_Å³": 22.4}, "atoms_in_ωB97X-D3(BJ)_Å": "Pt 0.000 0.000 0.000; C -0.102 1.857 1.026; C 0.603 0.980 1.911; C 2.030 1.030 1.552; C 2.143 1.692 0.362; C 0.792 2.084 -0.070; H -1.120 2.229 1.136; H 0.216 0.611 2.861; H 2.828 0.526 2.099; H 3.049 1.822 -0.231; H 0.577 2.723 -0.927; C -2.028 -1.029 -1.553; C -2.145 -1.689 -0.363; C -0.794 -2.083 0.073; C 0.101 -1.859 -1.022; C -0.601 -0.982 -1.910; H -2.824 -0.523 -2.102; H -3.052 -1.818 0.229; H -0.582 -2.721 0.931; H 1.119 -2.233 -1.130; H -0.212 -0.616 -2.861", "run_times": ["ωB97X-D3(BJ) relaxations of a neutral species, with its vibrations, and its single points in four functionals and with spin–orbit coupling, and its ions at that structure, its Hartree–Fock orbitals and its dipole in small fields, in PySCF (21 atoms): 1,217 s on 16 vCPUs (AMD EPYC).", "ωB97X-D3(BJ) single points of a neutral and its cation, with the neutral's Hartree–Fock orbitals and G0W0 levels, in PySCF (21 atoms): 139 s on 16 vCPUs (AMD EPYC)."]}